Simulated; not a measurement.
{"formula": "Ba2Pd3Zn5", "space_group": "Ibam", "property": "electric field gradients and quadrupole couplings", "method": {"name": "r²SCAN", "program": "our DFT code", "known_error": "In our tests on 74 crystals, 83 quadrupole couplings of various elements lay typically 10% from the measured ones, and within 25% four times in five, though small ones can be far off."}, "notes": ["The gradients are for atoms at rest. Vzz is the tensor's principal value of largest size. A coupling is the size of eQVzz/h, for the isotope's tabulated quadrupole moment Q (Stone, IAEA, INDC(NDS)-0833, 2021). A site's number counts its element's sites in the structure's order."], "caution": "Some of these results are doubtful; see the notes after them.", "values": {"sites": {"Ba": {"Vzz_1e21_V_per_m2": -0.63, "asymmetry": 0.69, "isotope": "137Ba", "quadrupole_coupling_size_MHz": 3.59, "highest_NQR_line_MHz": 1.93}, "Pd1": {"Vzz_1e21_V_per_m2": 9.09, "asymmetry": 0.51, "isotope": "105Pd", "quadrupole_coupling_size_MHz": 145, "highest_NQR_line_MHz": 41.6}, "Pd2": {"Vzz_1e21_V_per_m2": -4.8, "asymmetry": 0.07, "isotope": "105Pd", "quadrupole_coupling_size_MHz": 76.6, "highest_NQR_line_MHz": 22.9}, "Zn1": {"Vzz_1e21_V_per_m2": 1.39, "asymmetry": 0.04, "Vzz_axis": "along a", "isotope": "67Zn", "quadrupole_coupling_size_MHz": 4.11, "highest_NQR_line_MHz": 1.23}, "Zn2": {"Vzz_1e21_V_per_m2": 3.75, "asymmetry": 0.35, "Vzz_axis": "at 73° to its shortest bond (to Pd)", "isotope": "67Zn", "quadrupole_coupling_size_MHz": 11.1, "highest_NQR_line_MHz": 3.24}, "Zn3": {"Vzz_1e21_V_per_m2": -3.36, "asymmetry": 0.17, "Vzz_axis": "at 44° to its shortest bond (to Pd)", "isotope": "67Zn", "quadrupole_coupling_size_MHz": 9.92, "highest_NQR_line_MHz": 2.96}}}, "structure": {"cell": {"a": 10.381, "b": 12.837, "c": 6.387}, "sites": [["Ba", "8j", 0.2376, 0.1239, 0], ["Pd", "4a", 0, 0, 0.25], ["Pd", "8j", 0.1327, 0.3814, 0], ["Zn", "4b", 0.5, 0, 0.25], ["Zn", "8g", 0, 0.2674, 0.25], ["Zn", "8j", 0.1133, 0.8718, 0]], "relaxed_in": "r²SCAN", "starting_structure": "a calculated one from the Alexandria database"}, "ground_state": {"method": "r²SCAN", "program": "our DFT code", "energy_above_hull_meV_per_atom": 45, "magnetic_order": "none"}, "notes_on_the_results": {"notes": ["At Zn1, a coarser mesh of k-points changes the gradient by 6%.", "The gradient at Pd1 and Pd2 is what is left of large parts that cancel. In our repeats of gradients over 0.3 × 10²¹ V/m² that passed our other checks, our DFT code's and VASP's sizes differed by over a quarter at 3 of 36 sites of Pd and 12 of 55 of Pt.", "At Ba, Pd1 and Pd2, a coarser mesh of k-points may change the gradient by up to a quarter, or by 0.04 × 10²¹ V/m² where it is small."]}, "run_times": {"this_property": ["Our DFT code, r²SCAN single point with electric field gradients, 2 runs (20 atoms): 44 s (540 k-points) and 45 s (256 k-points) on 16 vCPUs."]}}